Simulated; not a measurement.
{"formula": "MgAu2", "space_group": "Cmcm", "property": "plasma frequency and Fermi velocity", "method": {"name": "r²SCAN", "program": "The DFT code and BoltzTraP2 26.3.1", "known_error": "In our tests on 28 metals, its plasma frequencies missed the measured ones by 13% in the median and were mostly too high, most of all in the magnets Fe and FeSn, at 1.7 and 2.6 times the measured."}, "notes": ["BoltzTraP2 interpolated the bands from 2244 irreducible k-points. The sums over the Fermi surface are at 300 K, without spin–orbit coupling. The plasma frequency is Drude's, unscreened. All electrons are taken to have one mean free path λ, which isn't calculated. Correlations that make electrons heavier are left out."], "caution": "The crystal's structure or ground state is in some doubt; see the notes after the results.", "structure": {"cell": {"a": 3.897, "b": 12.834, "c": 4.171}, "sites": [["Mg", "4c", 0, 0.094, 0.25], ["Au", "4c", 0, 0.4255, 0.25], ["Au", "4c", 0, 0.7533, 0.25]], "relaxed_in": "r²SCAN", "starting_structure": "a calculated one from the Alexandria database"}, "values": {"plasma_frequency_eV": 6.95, "rms_fermi_velocity_1e5_m_per_s": 11.3, "resistivity_times_mean_free_path_1e-16_ohm_m2": 12.0, "lowest_plasma_frequency_eV": 6.53, "highest_plasma_frequency_eV": 7.34, "resistivity_times_mean_free_path_along_best_axis_1e-16_ohm_m2": 11.1, "resistivity_times_mean_free_path_along_worst_axis_1e-16_ohm_m2": 13.0}, "ground_state": {"method": "r²SCAN", "program": "dft", "energy_above_hull_meV_per_atom": 4, "magnetic_order": "none"}, "notes_on_the_results": {"notes": ["The plasma frequency is 7.34 eV along a, 6.94 along c and 6.53 along b, with a root mean square of 6.95. On their own k-mesh, these sums have 0.25 states per eV and atom at the Fermi level.", "The resistivity times λ is 11.1 × 10⁻¹⁶ Ω m² along a, 12.1 along c and 13.0 along b, with a harmonic mean of 12.0.", "The remaining notes are on the crystal's structure and ground state.", "The crystal's relaxation moved far from the starting structure."]}, "run_times": {"this_property": ["r²SCAN single point with band energies (6 atoms, 400 k-points, bands at 132 k-points): 18 s on 4 vCPUs (AMD EPYC).", "r²SCAN single point with band energies, 7 runs (6 atoms, 400 k-points): from 8 s (bands at 320 k-points) to 15 s (bands at 840 k-points) on 16 vCPUs (AMD EPYC), summing to 80 s.", "BoltzTraP2, band interpolation and Boltzmann transport, 4 runs (6 atoms, 4 bands): from 8 s (335 irreducible k-points) to 30 s (2,244 irreducible k-points) on 4 vCPUs (Intel Xeon), summing to 61 s.", "Together these used 27 vCPU-minutes."]}}